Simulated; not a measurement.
{"formula": "Ta2RhTe6", "space_group": "C2/m", "property": "one free layer's structure and bands, and the energy to peel it off the crystal", "method": {"name": "r²SCAN+rVV10", "program": "dft", "known_error": "Layers with moments or a Hubbard U are all but untested against measurement, and in our tests of r²SCAN+rVV10 on others its exfoliation energies lay within the wide scatter of measurements for three crystals and 35% under the one measurement for a fourth, and of gapless layers only graphene has been compared, whose work function it put 0.3 eV too low."}, "notes": ["Energies are for each Å² that the layer has in the crystal.", "The layer's values leave out spin–orbit coupling.", "r²SCAN can give a metal moments that the real one lacks, so the layer's may be false, and so may the bands that it has with them.", "The shortest contact between the crystal's layers is Te–Te.", "The layer was relaxed with about 14 Å of vacuum between its images, keeping its symmetry, and wasn't tested for distortions or unstable vibrations. Its cell is converged to about 0.3% by its stress, with any steps made between relaxations in fixed cells.", "The space group and the ground state are the bulk crystal's, as are the sizes of the errors in the later notes, though their warnings about the method hold for the layer too."], "caution": "Some of these results are doubtful; see the notes after them.", "values": {"exfoliation_energy_meV_per_Å2": 30.4, "exfoliation_energy_meV_per_atom": 124, "exfoliation_energy_from_a_better_stacking_meV_per_Å2": 30.7, "layer_band_gap_eV": 0.0, "layer_states_at_fermi_level_per_eV_per_atom": 0.6, "layer_work_function_eV": 5.07, "layer_magnetic_order": "ferromagnetic", "layer_net_moment_μB_per_formula_unit": 0.74, "layer_thickness_between_outermost_nuclei_Å": 4.07, "layer_strain_when_freed_percent": {"least": -3.8, "greatest": -0.6}, "layer_spacing_in_the_crystal_Å": 6.47, "shortest_contact_between_layers_Å": 3.56}, "structure": {"free_layer": {"layer_group_in_its_standard_setting": "c2/m11", "cell": {"a": 3.593, "b": 9.959, "gamma": 100.39}, "columns": ["element", "x", "y", "height_Å", "moment_within_its_sphere_μB"], "atoms": [["Rh", 0.0, 0.0, 0.0, 0.01], ["Ta", 0.3161, 0.6323, -0.035, 0.22], ["Ta", 0.6839, 0.3677, 0.035, 0.22], ["Te", 0.7792, 0.5585, -2.035, 0.01], ["Te", 0.1086, 0.2172, -1.582, 0.0], ["Te", 0.4395, 0.879, -1.553, 0.0], ["Te", 0.5605, 0.121, 1.553, 0.0], ["Te", 0.8914, 0.7828, 1.582, 0.0], ["Te", 0.2208, 0.4415, 2.035, 0.01]], "relaxed_in": "r²SCAN+rVV10"}, "bulk_crystal": {"cell": {"a": 15.014, "b": 3.613, "c": 9.091, "beta": 105}, "sites": [["Rh", "2a", 0, 0, 0], ["Ta", "4i", 0.3164, 0, 0.6227], ["Te", "4i", 0.1278, 0, 0.5684], ["Te", "4i", 0.18, 0, 0.1334], ["Te", "4i", 0.4941, 0, 0.2079]], "relaxed_in": "r²SCAN+rVV10", "starting_structure": "a calculated one from the Alexandria database"}}, "ground_state": {"method": "r²SCAN+rVV10", "program": "dft", "energy_above_hull_meV_per_atom": 66, "magnetic_order": "none"}, "notes_on_the_results": {"notes": ["By an estimate from runs of rigid layers, the crystal would gain 0.3 meV/Å² by sliding its layers to another stacking.", "Unlike the crystal, the free layer has moments, from a start with parallel spins, which alone was tried."]}, "run_times": {"this_property": ["r²SCAN+rVV10 single point, 16 runs (9 atoms): from 11 s (90 k-points, cell with vacuum) to 39 s (990 k-points) on 16 vCPUs (AMD EPYC), summing to 7.7 min.", "r²SCAN+rVV10 relaxation in a fixed cell, 6 runs (9 atoms, 90 k-points, spin-polarised, cell with vacuum): from 25 s (4 steps) to 55 s (9 steps) on 16 vCPUs (AMD EPYC), summing to 4.0 min.", "r²SCAN+rVV10 single point with band energies (9 atoms, 96 k-points, bands at 96 k-points, spin-polarised, cell with vacuum): 61 s on 16 vCPUs (Intel Xeon).", "Together these used 3.4 vCPU-hours."]}}